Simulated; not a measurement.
{"material": "amorphous SiO₂/largely crystalline HfO₂ with an oxide layer of 75% Ti and 25% Lu", "family": "dipole layers between amorphous silica and largely crystalline hafnia", "design": {"dopant": "Ti", "codopant": "Lu", "share": 25}, "added_cations_1e14_per_cm2": {"Lu": 1.81, "Ti": 5.44}, "method": "Learned potentials made this structure. NEP89 quenched the two films, and PET-MAD relaxed them, and then, with every mass set to 25 u, melted the middle of the stack at 5000 K, held it at 3200 K for 4.5 ps, cooled it to 1400 K in 9 ps and then to 100 K, and relaxed it. r²SCAN at 500 eV (PAW, Γ point, dipole correction) then relaxed it for up to 12 steps, towards 0.12 eV/Å. Atoms tagged 0 stayed where the potentials put them, and those tagged 2 moved as one body. The undoped stacks' and crystalline oxides' values were calculated beforehand in the DFT code, with the same PAW files. A threshold shift is the vacuum step of a blank, which is the same stack with a layer of HfO₂, less this stack's.", "check_against_measurements": "This method missed its check: for six elements, differences between mean shifts were 0.32 V off, where 0.25 was allowed and predicting no change gives 0.44. That supports a large change's direction, and not its size. The other quantities are unchecked. No measured shift was compared for Lu. Measured with Ti alone, in other stacks: about +0.25 V for 1 nm of its oxide (Maeng et al., Applied Physics Letters 96, 082905, 2010).", "limits": "There is no silicon channel, gate metal or fixed charge, and the layer was put at the interface by hand. The potentials have no explicit long-range electrostatics. PET-MAD's energies favour large dipoles more than r²SCAN's do, so it probably exaggerates differences between layers. The slab's free faces can set its gap. The melt's height is fixed by an assumed volume for each oxide, which the added thickness mostly repeats.", "note": "This is one small glass. Its step scatters from glass to glass by 0.6 to 1.2 V, depending on the layer, so only the mean of many is a prediction. A state's shares are as the DFT code divides it among the atoms, and another division would give other shares.", "zero_of_the_shifts": "The blank only adds HfO₂ to HfO₂, which should shift nothing, yet its vacuum step lies 0.26 ± 0.05 V from that of the stack with no layer, for an unknown cause. So the zero of these shifts is unsure by about that much, and those from the blank were mostly more negative than the measured ones. This layer's mean shift is negative from the blank and positive from the stack with no layer, so the calculation doesn't show which way it moves a threshold.", "threshold_shift_of_all_cells_V": {"mean": -0.099, "standard_error": 0.064, "cells": 126, "mean_from_the_stack_with_no_layer": 0.167}, "r2SCAN": {"vacuum_step_hafnia_less_silica_eV": -1.772, "slab_gap_eV": 3.065, "highest_filled_state_shares": {"O": 0.95, "Si": 0.0, "Hf": 0.04, "Ti": 0.01, "Lu": 0.0}, "lowest_empty_state_shares": {"O": 0.19, "Si": 0.0, "Hf": 0.01, "Ti": 0.8, "Lu": 0.0}, "threshold_shift_V": 0.67, "largest_force_left_eV_per_angstrom": 0.088, "dopants": {"Lu": {"effective_coordination_number": 4.83, "oxygen_bond_angstrom": 2.166, "share_of_its_oxygens_on_Si": 0.27, "share_of_its_oxygens_on_Hf": 0.64}, "Ti": {"effective_coordination_number": 3.89, "oxygen_bond_angstrom": 1.843, "share_of_its_oxygens_on_Si": 0.38, "share_of_its_oxygens_on_Hf": 0.54}}, "Si_O_Si_bridges": 42, "oxygens_on_one_Si": 12, "O_O_bonds": 0}, "structure_from_the_learned_potentials": {"cell_angstrom": [10.5, 10.5, 29.0], "elements": "O Si O Si O O Si Si O Si O Si O O O O Si O O O O Si Si O O O Si O O O O O Si O O O O Si O O O O Si O O Si Si Si O O O Si O O Si O O O O O O Si Si O O O O O Si Si Si Si O O O O O Hf O Hf O Hf O O O O Hf O O O Hf O O O Hf Hf O O O O O Hf O O O Hf O O O O O Hf Hf Hf Hf Hf Hf O O Hf O O O O Hf Hf O Hf O O Hf O Hf O O O O Hf Hf Hf O O O O O Ti O O O Ti O Lu O O O O Ti O Ti O Ti O O O Ti Lu O", "tags": "11000111100000111010100001100110101010001001010000001100100111111111110012121112111122121221121111122122122212211212212221221212222211112212121111111111111111111111111", "positions_angstrom": [[3.354, 6.767, 15.175], [5.825, 7.395, 12.604], [5.775, 4.204, 5.534], [0.482, 7.724, 6.177], [7.397, 4.171, 7.544], [2.924, 3.47, 9.842], [5.988, 0.816, 10.259], [3.032, 1.273, 13.369], [4.337, 7.891, 12.897], [7.151, 4.893, 6.097], [1.87, 5.605, 8.412], [2.647, 4.184, 8.423], [4.549, 8.046, 6.435], [10.038, 4.964, 7.408], [7.348, 5.205, 10.065], [5.742, 7.1, 11.001], [6.552, 6.561, 9.72], [0.224, 9.252, 5.632], [7.773, 7.61, 9.524], [6.677, 8.81, 7.548], [8.568, 6.851, 14.986], [1.114, 0.074, 6.085], [10.056, 5.0, 5.777], [2.691, 8.866, 8.338], [0.391, 0.531, 7.453], [1.535, 1.55, 13.946], [1.901, 7.477, 14.9], [0.072, 7.45, 7.752], [1.223, 1.496, 5.304], [10.067, 5.773, 9.87], [0.903, 2.641, 11.149], [8.544, 4.627, 5.273], [3.127, 9.899, 9.621], [0.797, 4.043, 5.297], [9.015, 3.456, 10.706], [3.434, 2.932, 5.588], [7.021, 10.088, 10.002], [5.918, 7.465, 7.066], [4.088, 4.281, 7.687], [10.306, 6.548, 5.295], [5.899, 1.171, 11.807], [8.363, 1.619, 7.638], [0.286, 5.98, 8.433], [5.254, 10.225, 16.36], [2.669, 10.062, 6.138], [8.85, 5.054, 10.694], [9.507, 0.617, 8.261], [7.537, 9.067, 8.893], [5.611, 6.534, 8.358], [2.092, 7.518, 6.125], [8.942, 9.605, 8.365], [4.738, 3.371, 6.491], [9.454, 1.325, 12.264], [9.822, 1.146, 9.728], [7.131, 2.637, 8.028], [1.788, 3.089, 7.55], [8.83, 5.633, 12.215], [5.706, 2.26, 7.261], [6.842, 6.506, 6.129], [6.884, 8.466, 13.23], [4.615, 0.089, 9.615], [9.893, 2.145, 10.958], [3.046, 8.754, 12.532], [2.85, 8.944, 10.931], [1.841, 8.023, 13.358], [2.284, 0.824, 16.362], [6.635, 2.156, 9.524], [2.22, 0.766, 9.809], [2.346, 2.18, 10.628], [1.226, 1.794, 15.566], [1.808, 2.898, 5.913], [3.081, 8.616, 6.773], [4.012, 8.218, 17.702], [2.015, 9.019, 23.723], [5.467, 2.745, 19.923], [5.515, 9.017, 23.719], [7.181, 8.267, 18.181], [8.958, 9.277, 18.32], [7.224, 2.934, 18.042], [3.766, 2.62, 23.285], [1.749, 8.641, 16.017], [3.59, 1.67, 19.628], [0.282, 10.276, 18.16], [5.386, 7.985, 19.835], [3.768, 4.089, 21.894], [7.267, 4.088, 21.904], [8.107, 1.343, 16.46], [2.024, 6.576, 23.668], [6.107, 7.607, 15.755], [0.265, 4.092, 21.907], [7.265, 2.615, 23.29], [1.91, 7.982, 19.128], [2.004, 0.32, 20.07], [9.015, 6.575, 23.675], [2.121, 9.587, 17.704], [0.248, 6.718, 19.503], [5.625, 0.204, 20.054], [9.406, 9.214, 13.835], [9.942, 7.544, 17.588], [2.019, 3.768, 23.715], [7.269, 1.363, 21.704], [3.694, 6.872, 19.542], [3.774, 6.618, 21.709], [0.258, 1.366, 21.709], [4.135, 5.602, 17.788], [5.518, 5.207, 22.192], [0.263, 9.338, 21.91], [7.268, 6.616, 21.713], [10.146, 1.272, 15.455], [3.764, 9.337, 21.903], [9.013, 3.767, 23.723], [8.94, 4.099, 18.36], [5.596, 4.144, 18.491], [3.767, 7.869, 23.296], [5.585, 9.524, 18.388], [0.265, 7.871, 23.303], [9.015, 5.208, 22.199], [1.838, 2.704, 19.234], [5.517, 1.324, 23.655], [7.266, 7.868, 23.299], [3.764, 1.363, 21.704], [8.975, 0.176, 20.015], [7.268, 9.335, 21.905], [5.517, 6.573, 23.669], [0.159, 1.424, 19.517], [0.264, 2.62, 23.293], [2.102, 5.55, 19.98], [5.516, 10.451, 22.186], [0.267, 6.618, 21.718], [9.013, 9.019, 23.727], [2.014, 10.455, 22.192], [5.513, 3.766, 23.716], [7.247, 6.862, 19.641], [7.322, 0.355, 18.107], [9.04, 2.781, 20.015], [9.037, 5.453, 20.008], [2.014, 1.328, 23.66], [9.014, 10.455, 22.193], [7.303, 1.652, 19.708], [2.018, 5.208, 22.193], [4.102, 2.851, 17.723], [9.012, 1.325, 23.666], [0.275, 5.223, 18.027], [5.43, 5.454, 20.061], [9.078, 7.964, 19.891], [4.633, 7.028, 16.392], [6.193, 5.974, 13.321], [4.16, 1.788, 14.43], [9.013, 4.622, 16.297], [9.894, 6.17, 16.286], [7.844, 0.833, 14.396], [2.2, 4.178, 17.753], [3.25, 2.032, 11.965], [8.416, 9.714, 16.27], [7.214, 5.429, 18.202], [1.466, 3.282, 16.057], [7.859, 5.38, 13.734], [9.638, 2.164, 17.739], [9.538, 0.473, 13.832], [6.19, 2.056, 15.937], [4.5, 1.291, 16.327], [0.811, 6.302, 15.172], [7.541, 3.688, 13.814], [3.813, 0.275, 18.216], [7.897, 8.56, 14.787], [6.262, 2.035, 13.647], [3.24, 10.204, 13.191]]}, "structure_after_r2SCAN": {"cell_angstrom": [10.5, 10.5, 29.0], "elements": "O Si O Si O O Si Si O Si O Si O O O O Si O O O O Si Si O O O Si O O O O O Si O O O O Si O O O O Si O O Si Si Si O O O Si O O Si O O O O O O Si Si O O O O O Si Si Si Si O O O O O Hf O Hf O Hf O O O O Hf O O O Hf O O O Hf Hf O O O O O Hf O O O Hf O O O O O Hf Hf Hf Hf Hf Hf O O Hf O O O O Hf Hf O Hf O O Hf O Hf O O O O Hf Hf Hf O O O O O Ti O O O Ti O Lu O O O O Ti O Ti O Ti O O O Ti Lu O", "tags": "11000111100000111010100001100110101010001001010000001100100111111111110012121112111122121221121111122122122212211212212221221212222211112212121111111111111111111111111", "positions_angstrom": [[3.107, 6.578, 15.058], [5.668, 7.36, 12.557], [5.775, 4.204, 5.534], [0.482, 7.724, 6.177], [7.397, 4.171, 7.544], [2.902, 3.46, 9.846], [5.945, 0.801, 10.221], [2.827, 1.184, 13.327], [4.171, 7.818, 12.87], [7.151, 4.893, 6.097], [1.87, 5.605, 8.412], [2.647, 4.184, 8.423], [4.549, 8.046, 6.435], [10.038, 4.964, 7.408], [7.301, 5.223, 10.082], [5.648, 7.144, 10.949], [6.524, 6.582, 9.723], [0.224, 9.252, 5.632], [7.755, 7.618, 9.546], [6.677, 8.81, 7.548], [8.372, 6.757, 14.929], [1.114, 0.074, 6.085], [10.056, 5.0, 5.777], [2.691, 8.866, 8.338], [0.391, 0.531, 7.453], [1.338, 1.52, 13.871], [1.676, 7.318, 14.774], [0.072, 7.45, 7.752], [1.223, 1.496, 5.304], [10.041, 5.779, 9.863], [0.846, 2.638, 11.124], [8.544, 4.627, 5.273], [3.086, 9.899, 9.606], [0.797, 4.043, 5.297], [8.971, 3.45, 10.586], [3.434, 2.932, 5.588], [6.997, 10.09, 9.988], [5.918, 7.465, 7.066], [4.088, 4.281, 7.687], [10.306, 6.548, 5.295], [5.804, 1.142, 11.766], [8.363, 1.619, 7.638], [0.286, 5.98, 8.433], [5.012, 10.087, 16.266], [2.669, 10.062, 6.138], [8.816, 5.048, 10.665], [9.507, 0.617, 8.261], [7.537, 9.067, 8.893], [5.611, 6.534, 8.358], [2.092, 7.518, 6.125], [8.942, 9.605, 8.365], [4.738, 3.371, 6.491], [9.312, 1.379, 12.235], [9.812, 1.108, 9.739], [7.131, 2.637, 8.028], [1.788, 3.089, 7.55], [8.786, 5.547, 12.213], [5.706, 2.26, 7.261], [6.842, 6.506, 6.129], [6.685, 8.455, 13.199], [4.579, 0.07, 9.584], [9.834, 2.152, 10.928], [2.875, 8.674, 12.493], [2.763, 8.944, 10.903], [1.652, 7.891, 13.243], [2.034, 0.681, 16.261], [6.608, 2.148, 9.514], [2.178, 0.766, 9.758], [2.283, 2.165, 10.593], [0.992, 1.684, 15.484], [1.808, 2.898, 5.913], [3.081, 8.616, 6.773], [3.759, 8.071, 17.606], [1.751, 8.874, 23.627], [5.221, 2.603, 19.841], [5.251, 8.872, 23.623], [6.95, 8.133, 18.11], [8.723, 9.14, 18.243], [6.992, 2.797, 17.968], [3.502, 2.475, 23.189], [1.518, 8.471, 15.906], [3.341, 1.501, 19.535], [0.047, 10.126, 18.074], [5.131, 7.836, 19.735], [3.504, 3.944, 21.798], [7.003, 3.943, 21.808], [7.861, 1.238, 16.396], [1.76, 6.431, 23.572], [5.856, 7.409, 15.705], [0.001, 3.947, 21.811], [7.001, 2.47, 23.194], [1.662, 7.835, 19.035], [1.754, 0.17, 19.983], [8.751, 6.43, 23.579], [1.876, 9.435, 17.582], [0.005, 6.588, 19.421], [5.353, 0.06, 19.949], [9.207, 9.145, 13.756], [9.716, 7.409, 17.51], [1.755, 3.623, 23.619], [7.005, 1.218, 21.608], [3.444, 6.725, 19.45], [3.51, 6.472, 21.613], [-0.006, 1.221, 21.613], [3.873, 5.446, 17.707], [5.254, 5.062, 22.096], [-0.001, 9.193, 21.814], [7.004, 6.471, 21.617], [9.918, 1.159, 15.37], [3.5, 9.192, 21.807], [8.749, 3.622, 23.627], [8.694, 3.971, 18.28], [5.345, 3.989, 18.41], [3.503, 7.724, 23.2], [5.339, 9.368, 18.288], [0.001, 7.726, 23.207], [8.751, 5.062, 22.103], [1.579, 2.546, 19.152], [5.252, 1.178, 23.559], [7.001, 7.723, 23.203], [3.5, 1.218, 21.608], [8.714, 0.03, 19.922], [7.003, 9.19, 21.809], [5.253, 6.428, 23.573], [-0.086, 1.278, 19.426], [-0.0, 2.474, 23.197], [1.849, 5.402, 19.887], [5.252, 10.306, 22.09], [0.003, 6.473, 21.622], [8.749, 8.874, 23.631], [1.75, 10.31, 22.096], [5.249, 3.62, 23.62], [7.003, 6.722, 19.549], [7.068, 0.216, 18.014], [8.792, 2.642, 19.935], [8.788, 5.314, 19.918], [1.75, 1.182, 23.564], [8.75, 10.31, 22.097], [7.059, 1.507, 19.618], [1.754, 5.063, 22.097], [3.842, 2.69, 17.663], [8.747, 1.18, 23.57], [0.036, 5.092, 17.947], [5.162, 5.305, 19.97], [8.838, 7.827, 19.813], [4.367, 6.863, 16.306], [6.068, 5.919, 13.208], [3.941, 1.7, 14.397], [8.778, 4.501, 16.231], [9.69, 6.031, 16.214], [7.598, 0.769, 14.326], [1.964, 4.053, 17.715], [3.148, 1.935, 11.945], [8.196, 9.609, 16.188], [6.962, 5.279, 18.133], [1.206, 3.157, 16.028], [7.716, 5.314, 13.667], [9.385, 2.016, 17.664], [9.28, 0.423, 13.745], [5.941, 1.952, 15.899], [4.257, 1.155, 16.26], [0.563, 6.161, 15.038], [7.356, 3.633, 13.817], [3.556, 0.109, 18.122], [7.741, 8.478, 14.713], [6.032, 2.023, 13.604], [2.995, 10.104, 13.219]]}, "run_times": ["melt and quench of 2 cells with the learned potential PET-MAD, 64 runs (167 atoms): 2,076 to 5,847 s each on 4 vCPUs (AMD EPYC, Intel Xeon).", "r²SCAN relaxation, 128 runs (167 atoms): 122 to 1,165 s each on 16 vCPUs (AMD EPYC, Intel Xeon).", "HSE06 single point, 4 runs (167 atoms): 754 to 1,381 s each on 16 vCPUs (Intel Xeon)."]}